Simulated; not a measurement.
{"formula": "VIr", "space_group": "Cmmm", "property": "Mössbauer parameters", "of": {"nucleus": "193Ir"}, "method": {"name": "r²SCAN", "program": "dft", "known_error": "These runs use the DFT code's usual PAW data, as the ground state did."}, "notes": ["The hyperfine field rests on the calculated magnetic order, leaves out its orbital and dipolar parts, which can be as large, and isn't given as a value. It has hardly been tested at this nucleus, and may be several times off.", "Spin–orbit coupling is left out, which can move the gradients at and beside Ir. In our tests it moved some heavy elements' by next to nothing, and Bi's in Bi₂Se₃ by over half.", "The gradients are those of the magnetic state, whose order, uneven filling of the orbitals or slight distortion can give a site a gradient or an asymmetry that the structure's symmetry forbids.", "A range runs over a site's atoms, which the magnetic state makes differ.", "The remaining notes are on the crystal's structure and ground state.", "A crystal with this formula and space group has been made, but this one began from another, predicted structure, and needn't have the same arrangement of atoms."], "caution": "The crystal's structure or ground state is in some doubt; see the notes after the results.", "structure": {"cell": {"a": 7.037, "b": 11.211, "c": 2.776}, "sites": [["V", "2a", 0, 0, 0], ["V", "2b", 0.5, 0, 0], ["V", "4i", 0, 0.2241, 0], ["Ir", "8q", 0.2278, 0.372, 0.5]], "relaxed_in": "r²SCAN", "starting_structure": "a calculated one from the Materials Project"}, "values": {"sites": {"Ir": {"isomer_shift_mm_per_s": {"from": 1.26, "to": 1.31}, "quadrupole_splitting_mm_per_s": {"from": 1.11, "to": 1.21}, "Vzz_1e21_V_per_m2": {"from": 6.71, "to": 7.16}, "asymmetry": {"from": 0.69, "to": 0.77}, "Vzz_axis": "along a", "contact_hyperfine_field_T": null}}}, "ground_state": {"method": "r²SCAN", "program": "dft", "energy_above_hull_meV_per_atom": 20, "magnetic_order": "antiferromagnetic"}, "notes_on_the_results": {"notes": ["The parameters are for atoms at rest. Velocities are for the γ ray of 73 keV. The splitting has the sign of eQVzz, for the ground level's tabulated quadrupole moment Q of +751 mb (Stone, IAEA, INDC(NDS)-0833, 2021).", "At Ir the calculation gives a contact hyperfine field of size 0.0 to 2.4 T.", "By Löwdin's projections in the DFT code, Ir's d orbitals hold 7.94 electrons, and dxy + dx²−y² − (dxz + dyz)/2 − dz² is −0.01, with z along the axis of Vzz. These counts move charge from anions to cations, so they compare only between sites with like neighbours, and to about 0.03 electron. A positive imbalance makes Vzz more positive, but uneven p orbitals, which aren't counted, often outweigh it.", "The isomer shift is against Ir metal, from the density at the nucleus by a straight line that is fitted to the measured shifts of 7 sites. So few sites make the known error itself unsure, and five of them are complex ions, which we calculated in salts of our own choice.", "The remaining notes are on the crystal's structure and ground state.", "The crystal lies 20 meV per atom above another structure of this formula, a measured one (COD 2310206) in space group Cmmm too but with its atoms arranged differently.", "DFT often gives a metal weak moments that the real one lacks, so this one's may not be real.", "In its magnetic order, a distortion shifts atoms by up to 0.02 Å, which is averaged out in the structure that is given."]}, "run_times": {"this_property": ["r²SCAN single point with electric field gradients (32 atoms, 256 k-points, spin-polarised): 3.5 min on 16 vCPUs (Intel Xeon).", "r²SCAN single point with electric field gradients on a coarser k-mesh as a check (32 atoms, 144 k-points, spin-polarised): 2.7 min on 16 vCPUs (Intel Xeon).", "r²SCAN single point (32 atoms, 256 k-points, spin-polarised): 4.9 min on 16 vCPUs (Intel Xeon).", "Together these used 3.0 vCPU-hours."]}}